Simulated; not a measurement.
{"formula": "Sr8Ag2N", "space_group": "C2/m", "property": "plasma frequency and Fermi velocity", "method": {"name": "r²SCAN+rVV10", "program": "The DFT code and BoltzTraP2 26.3.1", "known_error": "In our tests on 28 metals, its plasma frequencies missed the measured ones by 13% in the median and were mostly too high, most of all in the magnets Fe and FeSn, at 1.7 and 2.6 times the measured."}, "notes": ["BoltzTraP2 interpolated the bands from 2743 irreducible k-points. The sums over the Fermi surface are at 300 K, without spin–orbit coupling. The plasma frequency is Drude's, unscreened. All electrons are taken to have one mean free path λ, which isn't calculated. Correlations that make electrons heavier are left out.", "These are the figures of the magnetic order that is given, and can change much with that order."], "caution": "The crystal's structure or ground state is in some doubt; see the notes after the results.", "structure": {"cell": {"a": 14.301, "b": 7.539, "c": 8.116, "beta": 90.42}, "sites": [["Sr", "4i", 0.1869, 0, 0.9048], ["Sr", "4i", 0.3048, 0, 0.4063], ["Sr", "8j", 0.0365, 0.2358, 0.2185], ["Ag", "4i", 0.098, 0, 0.5373], ["N", "2a", 0, 0, 0]], "relaxed_in": "r²SCAN+rVV10", "starting_structure": "a calculated one from the Alexandria database"}, "values": {"plasma_frequency_eV": 1.52, "rms_fermi_velocity_1e5_m_per_s": 2.58, "resistivity_times_mean_free_path_1e-16_ohm_m2": 61.0, "lowest_plasma_frequency_eV": 1.35, "highest_plasma_frequency_eV": 1.66, "resistivity_times_mean_free_path_along_best_axis_1e-16_ohm_m2": 53.0, "resistivity_times_mean_free_path_along_worst_axis_1e-16_ohm_m2": 71.6, "spin_polarisation_of_current_percent": -18}, "ground_state": {"method": "r²SCAN+rVV10", "program": "dft", "energy_above_hull_meV_per_atom": 58, "magnetic_order": "ferromagnetic", "kind_of_order_is_decided_in_this_method": false}, "notes_on_the_results": {"notes": ["The plasma frequency is 1.66 eV along b, 1.54 at 25° from the normal to the ab plane and 1.35 at 4° from [10−1], with a root mean square of 1.52.", "The resistivity times λ is 53.0 × 10⁻¹⁶ Ω m² along b, 61.3 at 26° from the normal to the ab plane and 71.6 at 3° from [10−1], with a harmonic mean of 61.0.", "The mean plasma frequency is 0.98 eV for the majority spin and 1.17 eV for the minority spin, which add in squares. In these sums the two spins have 0.26 and 0.27 states per eV and atom, with root-mean-square velocities of 2.36 and 2.77 × 10⁵ m/s. With one relaxation time, the current's spin polarisation is 18%, in favour of the minority spin.", "The remaining notes are on the crystal's structure and ground state.", "The magnetic order is undecided, since no order with opposed spins was tried. DFT often gives a metal weak moments that the real one lacks, so this one's may not be real."]}, "run_times": {"this_property": ["r²SCAN+rVV10 single point with band energies, 13 runs (11 atoms, 240 k-points, spin-polarised): from 45 s (bands at 55 k-points) to 2.1 min (bands at 686 k-points) on 16 vCPUs (AMD EPYC), summing to 20 min.", "BoltzTraP2, band interpolation and Boltzmann transport, 5 runs (11 atoms, 14 bands): from 2 s (55 irreducible k-points) to 39 s (2,743 irreducible k-points) on 4 vCPUs (AMD EPYC), summing to 54 s.", "Together these used 5.5 vCPU-hours."]}}